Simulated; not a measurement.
{"formula": "HfRh0.5Co0.5", "space_group": "Pm-3m", "property": "random alloy", "of": {"alloy": "HfRh1-xCox", "x": 0.5}, "method": {"name": "r²SCAN on a special quasirandom cell of 60 atoms, at 0 K and without the entropy of mixing", "program": "The DFT code, and icet 4.0 for the arrangement", "known_error": "We have no test on such alloys, and in our tests on eight alloys of two metals, the mixing energy missed the measured or fitted one by 17 meV per atom on average, and by 48 in Cu–Au."}, "notes": ["The cell's spins were started in the ferromagnetic order that was found for HfCo. No other start was tried, so a lower state may exist, and a real alloy's spins may be disordered. The mixing energy is taken from each end member's own lowest state, which for HfRh has no moments.", "In our tests on metals, r²SCAN made strong magnets' moments 14% too large on average, and gave moments to many that have no magnetic order, which can also shift a mixing energy.", "Spin–orbit coupling is left out, though it is strong on Rh, and can change or remove the moments, and with them the order and any gap.", "The distances are means over each shared site's 8 nearest atoms.", "r²SCAN puts the magnetic metals Cr, Fe and Co too low in energy beside many of their compounds, so one that has been made can seem unstable, most of all where that element is among its competing phases. In our tests, the formation energies of CoSb, Co₂P, Zr₂Co, HfCo₂, FeGe, FeSi and Cr₃Si lay about 0.1 to 0.2 eV per atom above measured ones, but those of Pt's alloys with Cr or Fe (CrPt₃, FePt, FePt₃ and Fe₃Pt) lay about as far below."], "caution": "Some of these results are doubtful; see the notes after them.", "values": {"mixing_energy_meV_per_atom": 1.5, "interaction_parameter_eV_per_shared_site": 0.012, "formation_energy_eV_per_atom": -0.642, "net_spin_moment_μB_per_atom": 0.39, "mean_sizes_of_spin_moments_in_atomic_spheres_μB": {"Rh": 0.21, "Co": 1.6}, "density_g_per_cm3": 12.93, "volume_Å3_per_atom": 16.66, "volume_above_vegards_law_percent": 0.6, "mean_nearest_neighbour_distances_Å": {"Hf–Rh": 2.8, "Hf–Co": 2.77}}, "structure": {"cell": {"a": 3.218}, "sites": [["Hf", "1a", 0, 0, 0], [{"Rh": 0.5, "Co": 0.5}, "1b", 0.5, 0.5, 0.5]], "relaxed_in": "r²SCAN", "starting_structure": "one between the relaxed HfRh and HfCo, both begun in the structure of HfRh, which is a measured one from the Crystallography Open Database"}, "ground_state": {"method": "r²SCAN", "program": "dft", "energy_above_hull_meV_per_atom": 37}, "notes_on_the_results": {"notes": ["By a learned potential, HfRh would distort in this structure and gain 14 meV per atom. Its energy and volume leave that out, while the alloy's cell was free to distort, so the mixing energy may be too low, and the departure from Vegard's law may be the distortion's.", "Among measured and predicted phases the hull is of HfCo (Pm-3m) and HfRh (Cmcm), and lies 35 meV per atom below the end members in this structure, from which the mixing energy is taken.", "The mixing energy takes the end members on the cell's own k-points, and would be 1.4 meV per atom with them on their usual meshes. In our tests on small cells of metals, the k-points left errors of up to 4 meV per atom in the mixing energy.", "The structure is the supercell's average, in HfRh's symmetry, and the atoms lie up to 0.07 Å from its sites. A learned potential took the relaxation's first steps, and DFT finished it.", "The formation energy is relative to hcp Hf, fcc Rh and ferromagnetic fcc Co (lower in r²SCAN than its usual form).", "Another structure of this formula, one built by analogy in space group Fm-3m, lies 22 meV per atom above the crystal."]}, "run_times": {"this_property": ["r²SCAN single point, 9 runs: from 3 s (2 atoms, 1,458 k-points, light settings) to 20 s (4 atoms, 1,024 k-points, spin-polarised, light settings) on 4 vCPUs, summing to 70 s.", "r²SCAN relaxation, 2 runs (2 atoms): 6 s (2,916 k-points, 5 steps) and 16 s (6,912 k-points, 4 steps) on 4 vCPUs.", "r²SCAN single point with band energies (2 atoms, 1,372 k-points, bands at 204 k-points): 4 s on 4 vCPUs (Intel Xeon 6975P-C).", "r²SCAN single point with density of states (2 atoms, 4,000 k-points): 7 s on 4 vCPUs (Intel Xeon Platinum 8259CL).", "r²SCAN+SOC single point with density of states (2 atoms, 4,000 k-points): 14 s on 4 vCPUs (Intel Xeon 6975P-C).", "The learned potential PET-OMat, first guess at the structure, which DFT may not use (2 atoms): 11 s on 4 vCPUs (Intel Xeon).", "r²SCAN single point, 11 runs: from 4 s (2 atoms, 13×13×13 k-mesh, light settings) to 36 s (8 atoms, 676 k-points, spin-polarised) on 4 vCPUs (AMD EPYC), summing to 2.7 min.", "r²SCAN single point, 2 runs (spin-polarised): 25 s (2 atoms, 3,000 k-points) and 17 min (60 atoms, 100 k-points) on 16 vCPUs (AMD EPYC).", "r²SCAN relaxation, 2 runs (2 atoms, spin-polarised): 11 s (2,916 k-points, 5 steps) and 14 s (6,912 k-points, 2 steps) on 4 vCPUs (AMD EPYC).", "r²SCAN relaxation, 2 runs (spin-polarised): 14 s (8 atoms, 288 k-points, 6 steps) and 23 s (4 atoms, 3,150 k-points, 5 steps) on 16 vCPUs (AMD EPYC).", "r²SCAN relaxation (60 atoms, 48 k-points, spin-polarised, 5 steps): 11 min on 32 vCPUs (AMD EPYC).", "r²SCAN single point with band energies (2 atoms, 6,912 k-points, bands at 231 k-points, spin-polarised): 16 s on 4 vCPUs (AMD EPYC).", "The learned potential PET-OMat, relaxations of the shaken end members, with the choice of their supercell (60 atoms): 62 s on 4 vCPUs (AMD EPYC).", "icet and the learned potential PET-OMat, search for a special quasirandom structure, and its relaxation to start DFT from (60 atoms): 52 s on 4 vCPUs (AMD EPYC).", "Together these used 11 vCPU-hours.", "Of these, the runs added for a random alloy's supercell (methods run: r²SCAN, a learned potential) used 11 vCPU-hours.", "A calculation may also rest on runs that weren't added for it.", "Its runs, timed or not, include those on its pure end members."]}}